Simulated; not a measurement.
{"material": "Ni₃Sn₂ with Bi on 1 of 8 Sn sites", "family": "alloyed compounds of solder joints and wire bonds", "design": {"compound": "Ni3Sn2", "pad_additive": "none", "pad_percent": 10, "solder_additive": "Bi", "solder_percent": 10}, "formula": "Ni12Sn7Bi", "started_from": "a structure of the plain compound from a list of calculated crystals, which a learned potential may have relaxed", "space_group_of_that_start": "Pnma", "method": "r²SCAN, at 0 K, with the cell and atoms relaxed and without spin–orbit coupling", "check_against_measurements": {"summary": "For plain compounds the change of volume passed its check against diffraction, where differences between two missed by 1.6 percentage points (root mean square, 106 crystals), or 2.1 for those of Fe and Co (19). So did an additive's effect on it in alloys without Fe or Co, missing by 0.8 in 10 series. The heat was compared with calorimetry on 52 crystals, and on 11 additions, whose effects it missed by 3.7 kJ for each mole of atoms, against a bar of 2.5, and the energy above rivals is unchecked.", "properties": {"change of volume": {"bar": "missed, with an error in an additive's effect of 1.01 percentage points in alloys with Fe or Co, the only ones that missed, against a bar of 1 and 1.7 for predicting no change", "least_change_taken_as_resolved": "2.2 percentage points"}, "heat of reaction": {"bar": "missed, with an error in a change of 11 kJ for each mole of atoms, against a bar of 8 and 27 for predicting no change", "least_change_taken_as_resolved": "11.1 kJ/mol of atoms"}}}, "warnings": "The compound is in the lowest of the ordered structures that were tried, which isn't always the one that is known, and it may form only when hot or under pressure. Most measured compounds of Cu, Ni, Fe and Co give out more heat than is calculated, so a positive heat needn't mean that one doesn't form. The rivals are the elements and a list of binary compounds, calculated in the same way, with no solid solutions or ternary compounds. Phonons aren't tested.", "volume_change_on_forming_from_the_solid_elements_percent": -15.38, "heat_of_formation_kJ_per_mole_of_atoms": -20.42, "energy_above_its_rivals_kJ_per_mole_of_atoms": 2.02, "rivals_lowest_mixture_by_shares_of_the_atoms": {"Ni": 0.075, "Bi": 0.05, "Ni3Sn2": 0.875}, "largest_move_of_an_atom_on_relaxing_angstrom": 0.06, "largest_strain_of_the_cells_shape_percent": 0.2, "passes_the_test_of_stability": true, "test_of_stability": "On relaxing, no atom moves by over 0.6 Å and the cell's shape strains by at most 12%. The crystal also lies at most 5 kJ for each mole of atoms above its rivals, or, if the compound without additives already lies above its own rivals, at most 5 kJ more than that.", "volume_cubic_angstrom_per_atom": 15.063, "density_g_per_cm3": 9.614, "structure_before_relaxing": {"cell_angstrom": [[7.1281, 0.0, 0.0], [0.0, 5.1871, 0.0], [0.0, 0.0, 8.1518]], "symbols": ["Ni", "Ni", "Ni", "Ni", "Ni", "Ni", "Ni", "Ni", "Ni", "Ni", "Ni", "Ni", "Sn", "Bi", "Sn", "Sn", "Sn", "Sn", "Sn", "Sn"], "fractional_positions": [[0.59195, 0.5, 0.12693], [0.40805, 0.0, 0.87307], [0.26385, 0.7458, 0.12473], [0.73615, 0.2458, 0.87527], [0.23615, 0.7542, 0.62473], [0.23615, 0.2458, 0.62473], [0.73615, 0.7542, 0.87527], [0.26385, 0.2542, 0.12473], [0.76385, 0.7458, 0.37527], [0.09195, 0.5, 0.37307], [0.76385, 0.2542, 0.37527], [0.90805, 0.0, 0.62693], [0.93929, 0.5, 0.09657], [0.40361, 0.5, 0.8592], [0.59639, 0.0, 0.1408], [0.09639, 0.0, 0.3592], [0.90361, 0.5, 0.6408], [0.43929, 0.5, 0.40343], [0.06071, 0.0, 0.90343], [0.56071, 0.0, 0.59657]]}, "structure_after_relaxing": {"cell_angstrom": [[7.1124, 0.0, -0.0015], [0.0, 5.193, 0.0], [-0.0017, 0.0, 8.1566]], "symbols": ["Ni", "Ni", "Ni", "Ni", "Ni", "Ni", "Ni", "Ni", "Ni", "Ni", "Ni", "Ni", "Sn", "Bi", "Sn", "Sn", "Sn", "Sn", "Sn", "Sn"], "fractional_positions": [[0.59614, 0.5, 0.13238], [0.40854, 0.0, 0.86976], [0.26386, 0.74815, 0.12759], [0.7409, 0.24488, 0.87747], [0.23288, 0.75771, 0.61849], [0.23288, 0.24229, 0.61849], [0.7409, 0.75512, 0.87747], [0.26386, 0.25185, 0.12759], [0.76353, 0.74571, 0.37652], [0.09005, 0.5, 0.37329], [0.76353, 0.25429, 0.37652], [0.907, 0.0, 0.62887], [0.94146, 0.5, 0.09683], [0.40541, 0.5, 0.85956], [0.59665, 0.0, 0.14045], [0.09181, 0.0, 0.35863], [0.90254, 0.5, 0.63973], [0.43753, 0.5, 0.40276], [0.06051, 0.0, 0.9054], [0.56, 0.0, 0.59218]]}, "additives_sites": "One ordered arrangement, the lowest that the learned potential PET-MAD found on relaxing candidates. It also gave the starting volume.", "unused_percentage": "Where the design's additive is \"none\", nothing is added, and the percentage beside it has no effect.", "run_times": ["search of arrangements with the learned potential PET-MAD (20 atoms): 20 s on 16 vCPUs (AMD EPYC).", "r²SCAN relaxation of the cell, 2 runs (20 atoms): 800 to 1,413 s each on 16 vCPUs (AMD EPYC, Intel Xeon).", "r²SCAN bands in the DFT code (20 atoms): 194 s on 16 vCPUs (Intel Xeon)."]}